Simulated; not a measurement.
{"formula": "Ga2AlN3", "space_group": "Imm2", "property": "point defect", "of": {"defect": "N vacancy", "site": ["N", "4d", 0, 0.1627, 0.7565]}, "method": {"name": "DD-RSH-CAM supercell at one k-point, with the atoms held where r²SCAN left them after a search in PBEsol, and corrected for its size", "program": "VASP 6.6.1, with our DFT code for the band gap and the permittivities, and pydefect 0.10.1 for the correction", "known_error": "Seven anion vacancies' levels were 0.2 eV from measured ones on average."}, "notes": ["The remaining notes are on the crystal's structure and ground state.", "The gap in r²SCAN is typically 20 to 30% too narrow, by our tests."], "caution": "Some of these results are doubtful; see the notes after them.", "values": {"host_band_gap_eV": 4.32, "stable_charges": [3, 2, 1, 0, -1], "transition_levels": [{"charges": "+3/+2", "above_valence_band_eV": 0.83, "below_conduction_band_eV": 3.5}, {"charges": "+2/+1", "above_valence_band_eV": 0.94, "below_conduction_band_eV": 3.39}, {"charges": "+1/0", "above_valence_band_eV": 3.76, "below_conduction_band_eV": 0.56}, {"charges": "0/-1", "above_valence_band_eV": 4.07, "below_conduction_band_eV": 0.25}]}, "structure": {"cell": {"a": 3.151, "b": 9.453, "c": 4.451}, "sites": [["Ga", "4d", 0, 0.3341, 0], ["Al", "2a", 0, 0, 0.0011], ["N", "2b", 0, 0.5, 0.7377], ["N", "4d", 0, 0.1627, 0.7565]], "relaxed_in": "r²SCAN", "starting_structure": "a calculated one from the Alexandria database"}, "ground_state": {"method": "r²SCAN", "program": "our DFT code", "energy_above_hull_meV_per_atom": 13, "magnetic_order": "none"}, "notes_on_the_results": {"notes": ["Charges from +3 to −3 were calculated, in a supercell of 72 atoms whose images lie 9.5 Å apart. There, at one mean-value k-point, away from Γ, VASP relaxed 20 defect structures with PBEsol, and then, with r²SCAN, the best at each charge that the defect held. A relaxation stops, often at its first step in the second functional, once it is predicted to gain under 4 meV more in the first or 8 meV in the second, and that gain is counted. One that runs out of steps may have up to 50 meV left. The size correction (after Kumagai and Oba) uses a static permittivity of 9.2. Of two sites it is on the one that is lowest at a charge of +3, by 0.36 eV in PBEsol. Its other charges were started only there, and on another site its levels may differ.", "VASP then ran DD-RSH-CAM on six of the defect's structures and on the perfect cell, with the atoms held. Those are the states that were stable in r²SCAN or might become so, and the hybrid hasn't tested any other charge. The valence-band top is the perfect cell's highest level, moved by r²SCAN's step from its k-point to the true top, and the gap of 4.3 eV is DD-RSH-CAM's by our DFT code. DD-RSH-CAM's share of exact exchange falls from 100% at short range to 20% at long range, which is the inverse of the crystal's electronic permittivity, and is half way between at 0.3 Å.", "As the Fermi level rises through the gap, the defect's charge goes from +3 to +2, then +1, then 0, then −1. (+3/+2) lies 0.83 eV above the valence-band top and 3.50 eV below the conduction-band bottom. (+2/+1) lies 0.94 eV above the valence-band top and 3.39 eV below the conduction-band bottom. (+1/0) lies 3.76 eV above the valence-band top and 0.56 eV below the conduction-band bottom. (0/−1) lies 4.07 eV above the valence-band top and 0.25 eV below the conduction-band bottom.", "Counting from the valence-band top, the study from r²SCAN's energies, in HSE06's gap of 3.8 eV, has (+3/+2) at 0.38 eV; (+2/+1) at 0.51 eV; (+1/0) at 3.17 eV; (0/−1) at 3.55 eV. That puts (+3/+2) 3.38 eV, (+2/+1) 3.26 eV, (+1/0) 0.59 eV and (0/−1) 0.22 eV below HSE06's conduction-band bottom.", "At a charge of +3, its nearest Al (at first 1.88 Å away) moves about 0.4 Å outwards, and its 3 nearest Ga (at first 1.95 Å away) move about 0.4 Å outwards. At a charge of +2, with one unpaired electron and 51% of the atoms' spin on three Ga and four N, its nearest Al (at first 1.88 Å away) moves about 0.25 Å outwards, and its 3 nearest Ga (at first 1.95 Å away) move about 0.2 Å outwards. At a charge of +1, its nearest Al (at first 1.88 Å away) moves about 0.15 Å outwards, and its 3 nearest Ga (at first 1.95 Å away) move by under 0.05 Å on average. At a charge of 0, with one unpaired electron and 46% of the atoms' spin on three Ga, its nearest Al (at first 1.88 Å away) moves about 0.05 Å outwards, and its 3 nearest Ga (at first 1.95 Å away) move about 0.05 Å inwards. At a charge of −1, its nearest Al (at first 1.88 Å away) moves about 0.05 Å inwards, and its 3 nearest Ga (at first 1.95 Å away) move about 0.1 Å inwards.", "The charge +2 is stable by only 0.05 eV, which is within this method's error, so it may not be stable at all."]}, "run_times": {"this_property": ["Our DFT code, r²SCAN DFPT permittivity and Born charges with their ground state (6 atoms, 240 k-points, further k-points of its own for the field's response): 14 s on 4 vCPUs (Intel Xeon 6975P-C).", "Our DFT code, RPA@r²SCAN dielectric matrix at one q-point with its ground state (6 atoms, 9 k-points, 595 empty bands, 150 eV screening cutoff): 7 s on 4 vCPUs (AMD EPYC).", "Our DFT code, DD-RSH-CAM single point (6 atoms, 135 k-points): 11 s on 16 vCPUs (Intel Xeon).", "Our DFT code, r²SCAN single point (6 atoms, 135 k-points): 6 s on 4 vCPUs (Intel Xeon Platinum 8488C).", "Our DFT code, HSE06 single point (6 atoms, 135 k-points): 12 s on 16 vCPUs (AMD EPYC).", "Our DFT code, r²SCAN single point with band energies (6 atoms, 243 k-points, bands at 4 k-points): 9 s on 4 vCPUs (Intel Xeon Platinum 8175M).", "Our DFT code, r²SCAN DFPT Γ-point phonons, permittivity and Born charges with their ground state (6 atoms, 240 k-points, further k-points of its own for the field's response): 40 s on 4 vCPUs (Intel Xeon 6975P-C).", "pydefect, finite-size charge corrections, 28 runs: 2 to 3 s each on 4 vCPUs, summing to 58 s.", "Its runs, timed or not, include those on the perfect crystal, and the semilocal search for the defect's structures."]}}